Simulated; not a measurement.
{"formula": "YCu3P2", "space_group": "C2/m", "property": "electric field gradients and quadrupole couplings", "method": {"name": "r²SCAN", "program": "dft", "known_error": "In our tests on 74 crystals, 83 quadrupole couplings of various elements lay typically 10% from the measured ones, and within 25% four times in five, though small ones can be far off."}, "notes": ["The gradients are for atoms at rest. Vzz is the tensor's principal value of largest size. A coupling is the size of eQVzz/h, for the isotope's tabulated quadrupole moment Q (Stone, IAEA, INDC(NDS)-0833, 2021). A site's number counts its element's sites in the structure's order."], "caution": "Some of these results are doubtful; see the notes after them.", "structure": {"cell": {"a": 14.921, "b": 3.936, "c": 7.393, "beta": 120.34}, "sites": [["Y", "4i", 0.1397, 0, 0.0234], ["Cu", "4i", 0.0756, 0, 0.3842], ["Cu", "4i", 0.3113, 0, 0.5856], ["Cu", "4i", 0.3964, 0, 0.3599], ["P", "4i", 0.2095, 0, 0.7284], ["P", "4i", 0.4941, 0, 0.7774]], "relaxed_in": "r²SCAN", "starting_structure": "a calculated one from the Alexandria database"}, "values": {"sites": {"Y": {"Vzz_1e21_V_per_m2": 6.85, "asymmetry": 0.12}, "Cu1": {"Vzz_1e21_V_per_m2": 5.46, "asymmetry": 0.49, "Vzz_axis": "at 85° to its shortest bond (to P)", "isotope": "63Cu", "quadrupole_coupling_size_MHz": 29.1, "highest_NQR_line_MHz": 15.1}, "Cu2": {"Vzz_1e21_V_per_m2": -3.25, "asymmetry": 0.05, "Vzz_axis": "along a", "isotope": "63Cu", "quadrupole_coupling_size_MHz": 17.3, "highest_NQR_line_MHz": 8.64}, "Cu3": {"Vzz_1e21_V_per_m2": 1.8, "asymmetry": 0.87, "Vzz_axis": "at 70° to its shortest bond (to P)", "isotope": "63Cu", "quadrupole_coupling_size_MHz": 9.59, "highest_NQR_line_MHz": 5.37}, "P1": {"Vzz_1e21_V_per_m2": -2.16, "asymmetry": 0.53}, "P2": {"Vzz_1e21_V_per_m2": 1.9, "asymmetry": 0.73}}}, "ground_state": {"method": "r²SCAN", "program": "dft", "energy_above_hull_meV_per_atom": 59, "magnetic_order": "none"}, "notes_on_the_results": {"notes": ["By Löwdin's projections, Cu1's d orbitals hold 9.73 electrons, and dxy + dx²−y² − (dxz + dyz)/2 − dz² is −0.08, with z along the axis of Vzz; Cu2's d orbitals hold 9.76 electrons, and dxy + dx²−y² − (dxz + dyz)/2 − dz² is +0.06, with z along the axis of Vzz; Cu3's d orbitals hold 9.74 electrons, and dxy + dx²−y² − (dxz + dyz)/2 − dz² is −0.01, with z along the axis of Vzz. These counts move charge from anions to cations, so they compare only between sites with like neighbours, and to about 0.03 electron. A positive imbalance makes Vzz more positive, but uneven p orbitals, which aren't counted, often outweigh it.", "At Y, P1 and P2, a coarser mesh of k-points may change the gradient by up to a quarter, or by 0.04 × 10²¹ V/m² where it is small.", "Where the asymmetry is near 1, Vzz's sign and axis say little."]}, "run_times": {"this_property": ["r²SCAN single point with electric field gradients, 2 runs (12 atoms): 19 s (512 k-points) and 32 s (1,080 k-points) on 16 vCPUs (Intel Xeon).", "r²SCAN single point (12 atoms, 512 k-points): 30 s on 16 vCPUs (Intel Xeon).", "Together these used 22 vCPU-minutes."]}}